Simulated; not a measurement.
{"formula": "Sc2Ag3In3", "space_group": "Pmmm", "property": "plasma frequency and Fermi velocity", "method": {"name": "r²SCAN", "program": "The DFT code and BoltzTraP2 26.3.1", "known_error": "In our tests on 28 metals, its plasma frequencies missed the measured ones by 13% in the median and were mostly too high, most of all in the magnets Fe and FeSn, at 1.7 and 2.6 times the measured."}, "notes": ["BoltzTraP2 interpolated the bands from 1452 irreducible k-points. The sums over the Fermi surface are at 300 K, without spin–orbit coupling. The plasma frequency is Drude's, unscreened. All electrons are taken to have one mean free path λ, which isn't calculated. Correlations that make electrons heavier are left out."], "structure": {"cell": {"a": 4.291, "b": 4.41, "c": 8.651}, "sites": [["Sc", "2q", 0, 0, 0.247], ["Ag", "1b", 0.5, 0, 0], ["Ag", "2t", 0.5, 0.5, 0.2453], ["In", "1d", 0.5, 0, 0.5], ["In", "1e", 0, 0.5, 0], ["In", "1g", 0, 0.5, 0.5]], "relaxed_in": "r²SCAN", "starting_structure": "a calculated one from the Alexandria database"}, "values": {"plasma_frequency_eV": 5.0, "rms_fermi_velocity_1e5_m_per_s": 5.32, "resistivity_times_mean_free_path_1e-16_ohm_m2": 11.5, "lowest_plasma_frequency_eV": 4.43, "highest_plasma_frequency_eV": 5.71, "resistivity_times_mean_free_path_along_best_axis_1e-16_ohm_m2": 9.18, "resistivity_times_mean_free_path_along_worst_axis_1e-16_ohm_m2": 14.1}, "ground_state": {"method": "r²SCAN", "program": "dft", "energy_above_hull_meV_per_atom": 89, "magnetic_order": "none"}, "notes_on_the_results": {"notes": ["The plasma frequency is 5.71 eV along a, 4.77 along b and 4.43 along c, with a root mean square of 5.00. On their own k-mesh, these sums have 0.69 states per eV and atom at the Fermi level.", "The resistivity times λ is 9.18 × 10⁻¹⁶ Ω m² along a, 12.3 along b and 14.1 along c, with a harmonic mean of 11.5."]}, "run_times": {"this_property": ["r²SCAN single point with band energies (8 atoms, 294 k-points, bands at 92 k-points): 41 s on 4 vCPUs (Intel Xeon).", "r²SCAN single point with band energies, 6 runs (8 atoms, 294 k-points): from 12 s (bands at 216 k-points) to 32 s (bands at 1,452 k-points) on 16 vCPUs (Intel Xeon), summing to 2.0 min.", "BoltzTraP2, band interpolation and Boltzmann transport, 4 runs (8 atoms): from 4 s (6 bands, 92 irreducible k-points) to 12 s (7 bands, 1,452 irreducible k-points) on 4 vCPUs (AMD EPYC), summing to 29 s.", "Together these used 37 vCPU-minutes."]}}